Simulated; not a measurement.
{"formula": "MnSe2O5", "space_group": "Pbcn", "property": "refractive index and optical absorption", "method": {"name": "r²SCAN+U by independent particles, moved to HSE06's gap, without excitons, local fields, phonons or spin–orbit coupling", "program": "dft", "known_error": "We have no test on magnets, and in our tests on 54 other crystals with direct gaps over 1.2 eV, it missed the refractive index measured below the gap by 3% on average."}, "notes": ["In a magnet one shift for all transitions is crude, and those within an ion's own shell, which colour many such crystals, are missing.", "The onsets share the error of HSE06's gap. In our tests on eight chalcogenides of divalent manganese, HSE06 missed the measured gap by 0.3 eV on average, and was about 1 eV too narrow in the one oxide.", "Coordinates of k are in the reciprocal axes of the conventional cell.", "The remaining notes are on the crystal's structure and ground state.", "In our tests on oxides of divalent Mn or Ni, the gap in r²SCAN with a U was mostly too narrow, by up to 1.8 eV.", "r²SCAN+U can choose the wrong magnetic order, or give one to a crystal that really has none."], "values": {"refractive_index_at_long_wavelengths": 1.94, "electronic_permittivity": 3.75, "refractive_index_at_589_nm": 1.99, "refractive_index_at_589_nm_by_polarisation": {"along a": 2.0, "along b": 2.04, "along c": 1.93}, "birefringence_at_long_wavelengths": 0.103, "birefringence_at_589_nm": 0.108, "abbe_number": 25, "onset_of_direct_absorption_at_1_per_μm_eV": 3.74, "onset_above_band_gap_eV": 0.18, "onset_of_direct_absorption_at_10_per_μm_eV": 5.01, "direct_absorption_at_589_nm_per_μm": 0, "efficiency_of_an_ideal_solar_cell_0.5_μm_thick_by_direct_absorption_percent": 0.4}, "structure": {"cell": {"a": 6.855, "b": 10.656, "c": 6.306}, "sites": [["Mn", "4c", 0, 0.0584, 0.25], ["Se", "8d", 0.1295, 0.3445, 0.0375], ["O", "4c", 0, 0.4288, 0.25], ["O", "8d", 0.1641, 0.0681, 0.546], ["O", "8d", 0.1952, 0.2128, 0.1604]], "relaxed_in": "r²SCAN+U (U = 1.7 eV on Mn)", "starting_structure": "a measured one from the Crystallography Open Database"}, "ground_state": {"method": "r²SCAN+U", "program": "dft", "energy_above_hull_meV_per_atom": 0, "magnetic_order": "antiferromagnetic"}, "notes_on_the_results": {"notes": ["Every transition is moved up by 0.95 eV, which makes the least direct gap 3.72 eV, as in HSE06. The band gap in HSE06 is 3.56 eV, and without phonons nothing is absorbed between the two.", "The transition across r²SCAN+U's least direct gap, at a point near k = (0.24, 0, 0.11), is weak: its Kane energy 2|p|²/m is 0.10 eV, as a mean over polarisations (0.24 along a, 0.00 along b and 0.06 along c). The first transition at that point whose mean Kane energy is 1 eV or more lies 1.37 eV higher.", "Some polarisation reaches 1 per μm at 3.72 eV, and at 3.96 eV all of them do, a spread of 0.24 eV. By axis, it is first reached at 3.72 eV along a, 3.96 eV along b and 3.77 eV along c.", "Up to 11 eV, the mean ε₂, smoothed, has peaks of 0.68 at 4.1 eV, 3.9 at 5.9 eV and 3.9 at 8.2 eV."]}, "run_times": {"this_property": ["HSE06 single point with band energies (32 atoms, 18 k-points, bands at 7 k-points, spin-polarised): 4.4 min on 16 vCPUs (Intel Xeon).", "r²SCAN+U single point with independent-particle optics, 2 runs (32 atoms, 90 k-points, spin-polarised): 68 s (1 k-point for the optics, 71 empty bands) and 41 min (118 empty bands) on 16 vCPUs (AMD EPYC).", "Together these used 13 vCPU-hours."]}}